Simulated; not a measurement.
{"step": "Ni(acac)2* + H* → Ni(acac)* + Hacac*", "abbreviations": {"Hacac": "acetylacetone (enol), C5H8O2", "acac": "acetylacetonate, C5H7O2"}, "face": "NiAl(110)", "about": "Part of a network of reactions for the thermal atomic layer deposition of NiAl on itself. The slab was cut from the crystal at rev-vdW-DF2's lattice (a = 2.881 Å), and is 6.2 Å thick, with its lowest 50% of atoms held and Al and Ni outermost. In rev-vdW-DF2 it had the lowest surface energy of 8 endings of 5 low-index faces that aren't polar, each in its smallest cell, at chemical potentials midway between those of the film's equilibria with its two neighbouring solids. In rev-vdW-DF2's tests of this slab with Cl, CO and an adatom, a finer k-mesh than the energies' moved an energy of adsorption by up to 0.02 eV (1.2%), a wider cell (where the site was the same) by 0.01 eV (1.1%), and more held layers by 0.04 eV (2.9%), where the percentages are of those energies' mean size.", "method": "Plane-wave PAW DFT in our DFT code. rev-vdW-DF2 made the structures and vibrations, from starts that learned potentials proposed, and r²SCAN+rVV10, optB88-vdW and RPBE are single points on those structures. optB88-vdW is close kin to rev-vdW-DF2, so their agreement shows little, and RPBE has no dispersion, so it binds large fragments too weakly. A star marks what is adsorbed. Each fragment is alone in its cell on a clean face, where a film that grows is crowded and rough. Energies are electronic, with no zero-point energy unless they say so. The slab is Al56Ni56, with its lowest 56 atoms held, in a cell of 1.64 nm² by 25 Å, with a dipole correction. Its k-mesh is 2×2 shifted for structures and 3×3 for energies, which are extrapolated from a Gaussian smearing of 0.2 eV. Each energy had a search for lower electronic states. rev-vdW-DF2's also tested for a magnet, and the other methods have spin only where it found one. Wavenumbers are with the slab held still, so by the reduced mass the stretch of a bond to one of its atoms is too low, by up to about half where that atom is much the lighter. Reactants and products are each at their lowest found, and apart, from runs that aren't among those timed here. For a metal complex that any cycle doses, a whole silane, H2, O2, O3 and N2O, that is only among the forms in which it lands from the gas. Atoms count as bonded within 1.22 times the sum of their covalent radii plus 0.1 Å, and hollows of different stacking aren't told apart.", "search": "The learned potential PET-MAD began 64 scans, and refined the lowest. Another learned potential climbed from 32 copies of the lowest tops. DFT tried 4 of the lowest paths, and a lower one may exist. Moves between sites and conformers are taken to be faster than the step. One calculator jumped between all these structures, which is the likely cause of any warning on its trajectory's energy.", "known_errors": ["Against 15 barriers of small molecules on Ru, Rh, Ir and NiAl, derived from measurements (three are those of functionals that match molecular beams, one of them RPBE), the mean absolute error was 0.41 eV (46% of the mean size) in rev-vdW-DF2, 0.50 (55%) in r²SCAN+rVV10, 0.35 (39%) in optB88-vdW and 0.16 (18%) in RPBE. On average rev-vdW-DF2 put the 7 from the gas 0.56 eV (77%) too low, the 5 splittings on the surface 0.29 eV (31%) too low and the 3 recombinations 0.28 eV (22%) too high. In rev-vdW-DF2, 29 differences between them of over 0.2 eV (0.87 on average) were 58% off, and 86% had the right sign. So rev-vdW-DF2 missed our pass mark (0.2 eV and 25%, with differences under 50% off and 85% right in sign). RPBE met it. Trends between faces are barely tested. No measured case had a halogen, a precursor or a large ligand, or was on Mo or a silicide.", "In all 26 whole reactions that were checked against tabulated enthalpies (of metal halides, carbonyls and RuO₄), all four methods put the way from the gaseous precursor to the film too far uphill, by a mean 1.6 to 1.9 eV a molecule (47% to 57% of the mean size). Their spread doesn't show this error, and how it's shared among the steps is unknown.", "A random 162 steps were searched again on PET-MAD alone, about three times as hard and from another seed. In rev-vdW-DF2 its top was over 0.1 eV lower (about 14% of a typical barrier) in 24, and that much higher in 11. Only 10 of the lower ones were converged saddles that lead to the products, and those were at most 0.5 eV lower.", "As a test of the program alone, VASP made r²SCAN+rVV10 single points on the same structures for 1099 steps of smaller fragments without spin. Its barriers differed from our DFT code's by a mean 0.004 eV (0.6% of their mean size), and by at most 0.03."], "outcome": "On the lowest proposed path DFT couldn't converge this step's saddle, so the barrier is only an estimate, which may be too high or too low. The top is no stationary point: DFT relaxed it with its reacting coordinates held where PET-MAD's path was highest, and with springs on any other bond within the adsorbate that was about to part. Its distances from the slab were held too, as a first relaxation slid away from that point or was otherwise unsound. ", "reaction_energy_eV": {"rev-vdW-DF2": 0.13, "r²SCAN+rVV10": 0.53, "optB88-vdW": 0.3, "RPBE": 0.54, "range": "0.41 eV, 109% of their mean size (0.40 eV without RPBE)", "signs": "agree"}, "in_rev-vdW-DF2": {"apart": {"Ni(acac)2*": "Ni to 2 Al and 2 Ni; O to 1 Al (×2)", "H*": "H to 1 Al and 2 Ni", "Ni(acac)*": "Ni to 2 Al and 2 Ni; O to 1 Al", "Hacac*": "C to 1 Ni (×2); O to 1 Al (×2); C to 1 Al and 1 Ni"}, "at_the_top": {"bonds_to_the_slab_Å": {"Ni1–Ni(s)": [2.35, 2.41], "Ni1–Al(s)": [2.4, 2.67], "O7–Al(s)": [2.15], "O15–Al(s)": [1.91], "O15–Ni(s)": [2.17], "O21–Al(s)": [1.89]}, "own_bonds_Å": {"C2–C6": 1.48, "C6–O7": 1.38, "C6–C8": 1.37, "C8–C10": 1.42, "C10–C11": 1.49, "C10–O15": 1.31, "C16–C20": 1.49, "Ni1–O21": 2.04, "C20–O21": 1.31, "C20–C22": 1.39, "C22–C24": 1.42, "C24–C25": 1.51, "Ni1–O29": 1.89, "C24–O29": 1.27}, "bader_charge_e": -1.45, "bader_charges_e": {"Ni1": -0.06, "C2": 0.03, "C6": 0.47, "O7": -1.21, "C8": 0.01, "C10": 0.69, "C11": 0.01, "O15": -1.31, "C16": 0.0, "C20": 0.66, "O21": -1.31, "C22": -0.05, "C24": 0.8, "C25": 0.01, "O29": -1.12}, "work_function_eV": {"clean": 4.87, "with_it": 3.39}, "d_band_centre_of_the_bonded_atoms_when_clean_eV": -1.54, "largest_move_of_a_slab_atom_Å": 0.23, "wavenumbers_cm-1": "49i 22i 43 60 62 70 87 92 109 116 128 134 147 152 157 164 169 178 184 198 209 219 243 265 292 298 368 413 420 441 449 511 518 553 562 624 627 666 783 798 831 918 921 926 986 992 995 1006 1007 1008 1010 1018 1141 1162 1174 1239 1252 1320 1339 1343 1348 1363 1364 1365 1401 1404 1413 1417 1425 1426 1428 1440 1492 1553 1591 2889 2892 2907 2943 2946 2952 2955 2995 3025 3034 3043 3055 3081 3091 3278", "structure_Å": "Ni1 0.00 0.00 1.62; C2 -5.08 -0.14 4.12; H3 -4.85 0.91 4.38; H4 -6.06 -0.14 3.61; H5 -5.16 -0.72 5.05; C6 -4.04 -0.70 3.22; O7 -3.89 0.05 2.07; C8 -3.30 -1.82 3.50; H9 -3.43 -2.19 4.51; C10 -2.37 -2.56 2.72; C11 -1.48 -3.57 3.34; H12 -1.60 -3.62 4.43; H13 -1.66 -4.56 2.89; H14 -0.43 -3.31 3.11; O15 -2.30 -2.43 1.42; C16 -2.54 3.13 3.29; H17 -3.38 2.97 2.59; H18 -2.92 3.32 4.30; H19 -2.01 4.02 2.92; C20 -1.63 1.94 3.25; O21 -1.12 1.64 2.08; C22 -1.34 1.18 4.37; H23 -1.76 1.51 5.32; C24 -0.55 -0.01 4.40; C25 -0.36 -0.68 5.74; H26 0.13 0.00 6.45; H27 -1.33 -0.95 6.18; H28 0.25 -1.58 5.62; O29 -0.01 -0.59 3.41; H30 -4.62 0.71 1.98; Al(s) -1.26 1.89 0.22; Al(s) 1.11 -1.50 0.11; Ni(s) 1.12 1.07 -0.23; Ni(s) -1.23 -0.53 -0.32; Al(s) -3.62 0.18 -0.06; Al(s) -1.24 -3.19 0.02; Ni(s) -3.74 -2.36 -0.19"}}, "notes": ["Whatever has over nine atoms other than H is in a wider cell than the rest. Each energy is taken against its own cell's clean slab."], "run_times": ["a search for a fragment's poses with the learned potential PET-MAD (141 atoms): 1,424 s on 16 vCPUs (AMD EPYC).", "a search for a step's saddles with the learned potential PET-MAD (142 atoms): 6,712 s on 16 vCPUs (AMD EPYC).", "rev-vdW-DF2 search for a saddle and its ends in our DFT code, with the learned potential PET-MAD choosing the steps (142 atoms): 20,978 s on 16 vCPUs (AMD EPYC).", "rev-vdW-DF2 relaxation of a slab in our DFT code (112 atoms): 39 s on 16 vCPUs (AMD EPYC).", "rev-vdW-DF2 single point on a slab in our DFT code, with a search for lower electronic states, 2 runs (112 atoms): 30 to 340 s each on 16 vCPUs (AMD EPYC).", "r²SCAN+rVV10 single point on a slab in our DFT code, with a search for lower electronic states, 2 runs (112 to 142 atoms): 181 to 565 s each on 16 vCPUs (AMD EPYC).", "optB88-vdW single point on a slab in our DFT code, with a search for lower electronic states, 2 runs (112 to 142 atoms): 49 to 113 s each on 16 vCPUs (AMD EPYC).", "RPBE single point on a slab in our DFT code, with a search for lower electronic states, 2 runs (112 to 142 atoms): 39 to 106 s each on 16 vCPUs (AMD EPYC).", "searches for saddles and their ends with a learned potential, and not DFT (142 atoms): 41 s on one shared H100.", "rev-vdW-DF2 relaxation of a held top in our DFT code, with the learned potential PET-MAD choosing the steps (142 atoms): 512 s on 16 vCPUs (AMD EPYC).", "rev-vdW-DF2 single point on a slab in our DFT code, with a search for lower electronic states (142 atoms): 663 s on 32 vCPUs (Intel Xeon).", "rev-vdW-DF2 force constants of an adsorbate by finite differences in our DFT code, 5 runs (142 atoms): 2,670 to 3,280 s each on 16 vCPUs (AMD EPYC)."]}